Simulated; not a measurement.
{"formula": "RbYP4O12", "space_group": "P2_1/c", "property": "Bader charges", "method": {"name": "r²SCAN, with Bader's analysis of the density", "program": "our DFT code", "known_error": "In our tests on over 100 crystals, our DFT code's and VASP's mean charges of an element differed by 0.01 e in the median, and by about 0.3 e at most, in perchlorates, where our DFT code's match a calculation with all the electrons."}, "notes": ["Sites are numbered by element in the order of the structure's list, and are given only where an element's atoms differ by 0.05 e or more.", "A Bader charge is not an oxidation state: in a salt it's usually smaller, and in an alloy it also counts how the atoms share the space.", "Our own script averages the atoms' charges, and gives any maximum of the density on a bond between two like atoms of a non-metal or metalloid to those atoms.", "The remaining notes are on the crystal's structure and ground state.", "The gap in r²SCAN is typically 20 to 30% too narrow, by our tests."], "structure": {"cell": {"a": 10.301, "b": 8.882, "c": 12.766, "beta": 124.44}, "sites": [["Rb", "4e", 0.2361, 0.0647, 0.0431], ["Y", "4e", 0.3159, 0.7276, 0.8171], ["P", "4e", 0.0248, 0.0247, 0.2784], ["P", "4e", 0.1984, 0.6096, 0.0235], ["P", "4e", 0.3248, 0.1715, 0.3655], ["P", "4e", 0.3884, 0.093, 0.7416], ["O", "4e", 0.0376, 0.5483, 0.8995], ["O", "4e", 0.0713, 0.586, 0.7172], ["O", "4e", 0.134, 0.5934, 0.3029], ["O", "4e", 0.1547, 0.1564, 0.3425], ["O", "4e", 0.1626, 0.7118, 0.0966], ["O", "4e", 0.2669, 0.0483, 0.5963], ["O", "4e", 0.2782, 0.2089, 0.7546], ["O", "4e", 0.2987, 0.6669, 0.9828], ["O", "4e", 0.3695, 0.0289, 0.3326], ["O", "4e", 0.4247, 0.5402, 0.3245], ["O", "4e", 0.4289, 0.2429, 0.4921], ["O", "4e", 0.4784, 0.6787, 0.7438]], "relaxed_in": "r²SCAN", "starting_structure": "a calculated one from the Materials Project"}, "values": {"mean_charges_e": {"Rb": 0.91, "Y": 2.41, "P": 3.87, "O": -1.57}, "charges_of_unlike_sites_e": {"O1": -1.59, "O2": -1.55, "O3": -1.55, "O4": -1.61, "O5": -1.55, "O6": -1.61, "O7": -1.61, "O8": -1.55, "O9": -1.55, "O10": -1.55, "O11": -1.54, "O12": -1.55}, "mean_basin_volumes_Å3": {"Rb": 26.9, "Y": 12.1, "P": 2.9, "O": 15.6}}, "ground_state": {"method": "r²SCAN", "program": "our DFT code", "energy_above_hull_meV_per_atom": 0, "magnetic_order": "none"}, "run_times": {"this_property": ["Our DFT code, r²SCAN single point with Bader charges (72 atoms, 48 k-points): 1.9 min on 16 vCPUs (Intel Xeon)."]}}